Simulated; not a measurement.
{"material": "amorphous SiO₂/largely crystalline HfO₂ with an oxide layer of 50% V and 50% Zr", "family": "dipole layers between amorphous silica and largely crystalline hafnia", "design": {"dopant": "V", "codopant": "Zr", "share": 50}, "added_cations_1e14_per_cm2": {"V": 3.63, "Zr": 3.63}, "method": "Learned potentials made this structure. NEP89 quenched the two films, and PET-MAD relaxed them, and then, with every mass set to 25 u, melted the middle of the stack at 5000 K, held it at 3200 K for 4.5 ps, cooled it to 1400 K in 9 ps and then to 100 K, and relaxed it. r²SCAN at 500 eV (PAW, Γ point, dipole correction) then relaxed it for up to 12 steps, towards 0.12 eV/Å. Atoms tagged 0 stayed where the potentials put them, and those tagged 2 moved as one body. The undoped stacks' and crystalline oxides' values were calculated beforehand in the DFT code, with the same PAW files. A threshold shift is the vacuum step of a blank, which is the same stack with a layer of HfO₂, less this stack's.", "check_against_measurements": "This method missed its check: for six elements, differences between mean shifts were 0.32 V off, where 0.25 was allowed and predicting no change gives 0.44. That supports a large change's direction, and not its size. The other quantities are unchecked. No measured shift was compared for V. No measured shift was compared for Zr.", "limits": "There is no silicon channel, gate metal or fixed charge, and the layer was put at the interface by hand. The potentials have no explicit long-range electrostatics. PET-MAD's energies favour large dipoles more than r²SCAN's do, so it probably exaggerates differences between layers. The slab's free faces can set its gap. The melt's height is fixed by an assumed volume for each oxide, which the added thickness mostly repeats.", "note": "This is one small glass. Its step scatters from glass to glass by 0.6 to 1.2 V, depending on the layer, so only the mean of many is a prediction. A state's shares are as the DFT code divides it among the atoms, and another division would give other shares.", "zero_of_the_shifts": "The blank only adds HfO₂ to HfO₂, which should shift nothing, yet its vacuum step lies 0.26 ± 0.05 V from that of the stack with no layer, for an unknown cause. So the zero of these shifts is unsure by about that much, and those from the blank were mostly more negative than the measured ones. This layer's mean shift is negative from the blank and positive from the stack with no layer, so the calculation doesn't show which way it moves a threshold.", "threshold_shift_of_all_cells_V": {"mean": -0.211, "standard_error": 0.069, "cells": 127, "mean_from_the_stack_with_no_layer": 0.052}, "r2SCAN": {"vacuum_step_hafnia_less_silica_eV": -1.215, "slab_gap_eV": 2.324, "highest_filled_state_shares": {"O": 0.95, "Si": 0.0, "Hf": 0.02, "V": 0.01, "Zr": 0.01}, "lowest_empty_state_shares": {"O": 0.22, "Si": 0.01, "Hf": 0.02, "V": 0.75, "Zr": 0.0}, "threshold_shift_V": -0.729, "largest_force_left_eV_per_angstrom": 0.106, "dopants": {"V": {"effective_coordination_number": 3.86, "oxygen_bond_angstrom": 1.711, "share_of_its_oxygens_on_Si": 0.13, "share_of_its_oxygens_on_Hf": 0.47}, "Zr": {"effective_coordination_number": 4.7, "oxygen_bond_angstrom": 2.032, "share_of_its_oxygens_on_Si": 0.32, "share_of_its_oxygens_on_Hf": 0.58}}, "Si_O_Si_bridges": 44, "oxygens_on_one_Si": 8, "O_O_bonds": 0}, "structure_from_the_learned_potentials": {"cell_angstrom": [10.5, 10.5, 30.0], "elements": "O O O O O Si Si O Si Si Si Si O O O O O O Si O O O Si O Si Si O Si Si O O O O O O Si O O O O Si O O O O Si Si Si O O O Si Si Si O O O O O O O Si O O O Si O O Si Si O O Hf Hf O Hf Hf O Hf O O O O O Hf O O O O Hf O O Hf Hf Hf Hf Hf O Hf O O Hf Hf O O O O O O O O Hf O O Hf O Hf O O O O O Hf O O Hf O O O O O Hf O O O O Hf O Hf O O O Hf O V O O O Zr Zr O O O O V O V Zr O Zr V O O O O O O O O O", "tags": "11100010101011010011110001001100010111001110101101010011110111000111000021212112221112111112212111112221211122222222222121111112212221112112122211111111111111111111111111", "positions_angstrom": [[7.096, 2.182, 12.362], [1.563, 7.743, 10.218], [9.41, 8.329, 12.765], [3.056, 2.138, 5.446], [9.836, 2.84, 7.738], [6.588, 8.017, 8.695], [10.015, 6.872, 12.457], [6.633, 6.939, 7.491], [2.904, 8.24, 9.501], [5.746, 5.693, 7.003], [6.169, 3.274, 11.519], [9.728, 3.36, 6.184], [9.516, 9.748, 10.552], [4.666, 3.409, 12.14], [7.892, 8.933, 8.54], [2.022, 1.842, 12.129], [4.562, 0.267, 6.613], [6.863, 2.815, 7.678], [5.058, 7.243, 11.142], [10.345, 3.356, 11.896], [7.17, 4.498, 11.745], [6.364, 7.342, 10.166], [1.737, 2.535, 6.279], [1.404, 1.349, 7.355], [3.181, 6.99, 6.858], [0.29, 6.979, 9.556], [0.522, 5.616, 8.688], [4.098, 9.515, 7.48], [9.772, 9.769, 12.146], [3.48, 10.049, 12.597], [2.936, 9.624, 8.631], [5.341, 8.984, 8.369], [10.031, 4.957, 6.309], [0.826, 10.063, 12.457], [1.696, 6.51, 6.457], [1.144, 2.783, 11.099], [4.015, 8.351, 10.623], [4.829, 9.408, 14.699], [3.284, 7.019, 8.493], [5.412, 4.876, 8.364], [2.127, 0.395, 12.918], [0.645, 1.904, 9.813], [4.354, 5.781, 11.096], [1.871, 3.975, 7.048], [2.309, 3.946, 10.803], [6.883, 3.196, 6.084], [1.956, 5.94, 13.973], [3.552, 4.514, 11.718], [3.531, 8.483, 6.357], [1.092, 4.771, 14.692], [0.426, 2.668, 5.323], [4.883, 9.386, 13.085], [5.512, 3.273, 8.478], [0.095, 1.511, 8.311], [10.242, 8.164, 8.573], [9.171, 5.77, 13.241], [9.903, 6.593, 10.846], [1.066, 6.83, 12.976], [6.562, 4.777, 5.954], [7.215, 8.133, 15.847], [8.799, 0.352, 12.813], [9.32, 9.442, 8.986], [9.449, 0.382, 8.213], [4.343, 6.039, 6.278], [8.344, 2.953, 5.476], [7.293, 0.796, 13.237], [5.793, 2.819, 9.997], [5.256, 7.849, 12.642], [0.892, 5.282, 7.149], [4.426, 1.811, 6.236], [4.299, 2.592, 7.66], [5.72, 2.302, 5.388], [7.35, 1.74, 24.246], [0.327, 2.691, 20.474], [2.097, 0.597, 24.666], [0.284, 7.942, 20.573], [3.85, 1.747, 24.246], [5.53, 9.378, 20.993], [9.29, 0.056, 18.972], [2.094, 5.85, 24.674], [0.347, 3.0, 22.667], [9.097, 8.29, 24.615], [5.699, 6.915, 20.309], [4.688, 7.746, 16.784], [3.839, 2.714, 20.534], [5.602, 0.596, 24.669], [3.734, 4.094, 19.086], [9.396, 3.315, 14.874], [3.769, 1.307, 19.008], [7.344, 2.921, 20.62], [9.302, 9.055, 17.305], [0.345, 5.525, 22.859], [3.845, 7.0, 24.244], [0.13, 4.499, 16.529], [9.098, 9.658, 23.137], [5.366, 5.293, 19.119], [7.413, 8.153, 20.512], [5.462, 4.132, 21.026], [9.102, 5.316, 19.244], [8.942, 6.827, 20.745], [9.095, 5.848, 24.677], [0.346, 1.743, 24.247], [5.599, 9.661, 23.141], [5.811, 1.656, 20.375], [5.597, 5.852, 24.673], [1.917, 5.544, 17.213], [7.345, 9.702, 19.197], [2.031, 4.094, 20.992], [7.35, 0.275, 22.849], [5.597, 3.038, 24.621], [9.098, 3.035, 24.629], [2.096, 9.664, 23.137], [2.094, 8.291, 24.61], [0.346, 8.251, 22.657], [7.348, 6.997, 24.246], [0.346, 0.278, 22.851], [9.097, 4.407, 23.154], [7.357, 2.998, 22.668], [5.593, 8.293, 24.616], [3.793, 9.304, 19.068], [3.848, 8.252, 22.658], [0.376, 4.066, 18.927], [2.005, 5.391, 19.372], [2.162, 9.358, 21.062], [0.5, 1.306, 18.982], [5.425, 0.021, 19.2], [2.108, 6.842, 20.825], [7.352, 8.247, 22.659], [3.846, 5.524, 22.861], [6.764, 4.003, 14.928], [3.851, 0.278, 22.853], [5.597, 4.412, 23.151], [2.099, 3.038, 24.621], [8.904, 1.654, 20.353], [9.178, 4.13, 20.974], [4.005, 3.341, 15.352], [0.345, 6.999, 24.243], [7.208, 4.41, 19.272], [3.834, 7.957, 20.529], [9.096, 0.592, 24.667], [9.148, 9.373, 20.98], [7.349, 5.524, 22.86], [2.094, 4.411, 23.15], [3.849, 3.0, 22.664], [8.595, 7.632, 16.924], [2.822, 6.786, 15.035], [2.127, 0.899, 14.441], [2.089, 1.596, 20.908], [2.198, 2.864, 14.809], [8.039, 2.463, 16.206], [0.278, 6.53, 19.09], [6.129, 2.708, 17.083], [7.914, 6.979, 18.421], [2.939, 4.934, 13.151], [2.932, 6.993, 16.841], [9.72, 6.526, 16.314], [5.676, 8.906, 16.121], [8.74, 3.905, 13.008], [6.156, 10.297, 12.668], [2.106, 0.136, 19.463], [5.515, 3.889, 16.049], [2.028, 8.242, 17.1], [0.478, 9.322, 19.149], [5.409, 5.272, 17.07], [1.243, 2.84, 16.434], [5.716, 10.209, 17.17], [3.625, 6.625, 18.793], [8.867, 4.17, 17.361], [7.297, 1.14, 14.784], [8.62, 1.189, 17.512]]}, "structure_after_r2SCAN": {"cell_angstrom": [10.5, 10.5, 30.0], "elements": "O O O O O Si Si O Si Si Si Si O O O O O O Si O O O Si O Si Si O Si Si O O O O O O Si O O O O Si O O O O Si Si Si O O O Si Si Si O O O O O O O Si O O O Si O O Si Si O O Hf Hf O Hf Hf O Hf O O O O O Hf O O O O Hf O O Hf Hf Hf Hf Hf O Hf O O Hf Hf O O O O O O O O Hf O O Hf O Hf O O O O O Hf O O Hf O O O O O Hf O O O O Hf O Hf O O O Hf O V O O O Zr Zr O O O O V O V Zr O Zr V O O O O O O O O O", "tags": "11100010101011010011110001001100010111001110101101010011110111000111000021212112221112111112212111112221211122222222222121111112212221112112122211111111111111111111111111", "positions_angstrom": [[6.939, 2.086, 12.372], [1.552, 7.721, 10.22], [9.227, 8.265, 12.734], [3.056, 2.138, 5.446], [9.836, 2.84, 7.738], [6.588, 8.017, 8.695], [9.836, 6.809, 12.413], [6.633, 6.939, 7.491], [2.889, 8.234, 9.498], [5.746, 5.693, 7.003], [6.031, 3.178, 11.511], [9.728, 3.36, 6.184], [9.391, 9.749, 10.548], [4.568, 3.378, 12.176], [7.892, 8.933, 8.54], [1.852, 1.753, 12.272], [4.562, 0.267, 6.613], [6.863, 2.815, 7.678], [5.017, 7.185, 11.129], [10.254, 3.269, 11.832], [7.064, 4.388, 11.655], [6.333, 7.323, 10.159], [1.737, 2.535, 6.279], [1.404, 1.349, 7.355], [3.181, 6.99, 6.858], [0.272, 6.984, 9.545], [0.522, 5.616, 8.688], [4.098, 9.515, 7.48], [9.62, 9.704, 12.138], [3.353, 9.977, 12.572], [2.936, 9.624, 8.631], [5.341, 8.984, 8.369], [10.031, 4.957, 6.309], [0.695, 9.931, 12.365], [1.696, 6.51, 6.457], [1.105, 2.701, 11.138], [4.003, 8.326, 10.614], [4.506, 9.217, 14.709], [3.284, 7.019, 8.493], [5.412, 4.876, 8.364], [1.967, 0.231, 12.935], [0.672, 1.845, 9.816], [4.307, 5.722, 11.053], [1.871, 3.975, 7.048], [2.249, 3.869, 10.888], [6.883, 3.196, 6.084], [1.672, 5.709, 13.978], [3.479, 4.515, 11.774], [3.531, 8.483, 6.357], [0.761, 4.436, 14.473], [0.426, 2.668, 5.323], [4.728, 9.266, 13.108], [5.512, 3.273, 8.478], [0.095, 1.511, 8.311], [10.259, 8.191, 8.568], [8.953, 5.696, 13.132], [9.822, 6.601, 10.788], [0.848, 6.688, 12.993], [6.562, 4.777, 5.954], [6.523, 7.74, 15.998], [8.663, 0.294, 12.835], [9.309, 9.448, 8.979], [9.449, 0.382, 8.213], [4.343, 6.039, 6.278], [8.344, 2.953, 5.476], [7.135, 0.694, 13.246], [5.681, 2.742, 9.986], [5.157, 7.747, 12.652], [0.892, 5.282, 7.149], [4.426, 1.811, 6.236], [4.299, 2.592, 7.66], [5.72, 2.302, 5.388], [6.608, 1.229, 24.42], [-0.416, 2.204, 20.685], [1.355, 0.085, 24.839], [-0.454, 7.478, 20.718], [3.107, 1.236, 24.42], [4.8, 8.915, 21.16], [8.551, -0.329, 19.043], [1.352, 5.339, 24.847], [-0.396, 2.489, 22.841], [8.355, 7.779, 24.789], [4.987, 6.476, 20.434], [3.954, 7.502, 16.868], [3.087, 2.257, 20.698], [4.859, 0.085, 24.843], [3.025, 3.652, 19.241], [8.811, 3.292, 14.805], [3.022, 0.861, 19.18], [6.619, 2.48, 20.784], [8.584, 8.748, 17.392], [-0.398, 5.014, 23.033], [3.102, 6.489, 24.417], [-0.542, 4.405, 16.258], [8.355, 9.146, 23.31], [4.672, 4.832, 19.312], [6.696, 7.74, 20.704], [4.755, 3.67, 21.182], [8.438, 4.841, 19.376], [8.185, 6.363, 20.835], [8.352, 5.337, 24.85], [-0.396, 1.232, 24.42], [4.856, 9.15, 23.314], [5.084, 1.207, 20.521], [4.854, 5.341, 24.846], [1.177, 5.15, 17.303], [6.629, 9.269, 19.357], [1.354, 3.607, 21.169], [6.607, -0.236, 23.022], [4.854, 2.527, 24.794], [8.356, 2.524, 24.802], [1.354, 9.153, 23.311], [1.351, 7.78, 24.783], [-0.396, 7.74, 22.83], [6.605, 6.486, 24.419], [-0.396, -0.233, 23.024], [8.354, 3.896, 23.328], [6.614, 2.487, 22.841], [4.851, 7.781, 24.789], [3.072, 8.857, 19.238], [3.105, 7.741, 22.831], [-0.356, 3.603, 19.265], [1.268, 4.898, 19.497], [1.417, 8.854, 21.22], [-0.216, 0.866, 19.149], [4.695, -0.419, 19.368], [1.39, 6.345, 20.946], [6.609, 7.736, 22.833], [3.104, 5.013, 23.034], [6.134, 3.788, 15.18], [3.108, -0.233, 23.027], [4.855, 3.901, 23.325], [1.356, 2.526, 24.794], [8.146, 1.194, 20.482], [8.407, 3.655, 21.17], [3.383, 3.075, 15.508], [-0.397, 6.488, 24.416], [6.527, 3.943, 19.368], [3.094, 7.498, 20.686], [8.353, 0.08, 24.84], [8.406, 8.892, 21.175], [6.607, 5.013, 23.033], [1.352, 3.9, 23.323], [3.106, 2.489, 22.838], [7.956, 7.288, 16.983], [2.242, 6.464, 15.267], [1.811, 0.557, 14.496], [1.358, 1.099, 21.096], [1.628, 2.495, 14.946], [7.484, 2.262, 16.319], [-0.431, 6.092, 19.208], [5.57, 2.338, 17.195], [7.348, 6.529, 18.413], [2.896, 5.054, 13.163], [2.246, 6.63, 17.07], [9.108, 6.322, 16.165], [5.028, 8.599, 16.247], [8.619, 3.815, 12.864], [6.001, 10.182, 12.706], [1.362, -0.329, 19.639], [4.895, 3.573, 16.25], [1.291, 7.846, 17.314], [-0.293, 8.885, 19.327], [4.746, 4.936, 17.289], [0.458, 2.62, 16.402], [5.068, 9.88, 17.326], [2.904, 6.199, 18.901], [8.389, 3.918, 17.377], [7.057, 0.978, 14.798], [7.971, 0.922, 17.623]]}, "run_times": ["melt and quench of 2 cells with the learned potential PET-MAD, 64 runs (170 atoms): 2,926 to 6,431 s each on 4 vCPUs (AMD EPYC, Intel Xeon).", "r²SCAN relaxation, 128 runs (170 atoms): 110 to 1,240 s each on 16 vCPUs (AMD EPYC, Intel Xeon).", "HSE06 single point, 3 runs (170 atoms): 637 to 2,384 s each on 16 vCPUs (AMD EPYC, Intel Xeon)."]}